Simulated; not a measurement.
{"material": "amorphous In₁₇Sb₁₂Te₆₃Se₈", "nominal_atomic_percent": {"In": 17.0, "Sb": 12.0, "Se": 8.0, "Te": 63.0}, "how_its_cells_were_made": "A learned potential (a NEP) cooled 6 melts of about 100 atoms (starting temperature 1200 K) at 0.7 K/ps, under 0.3 GPa, and another, PET-MAD, annealed them. VASP, in r²SCAN+rVV10 without spin, then relaxed each glass's atoms and volume at 0 K. The melts were cooled under a load, which was chosen to bring six trial glasses near their measured densities. So fast a quench leaves more disorder than a real glass has, and the composition may really crystallise or unmix.", "cell": "Number 4 of 6. One cell's values scatter about the glass's.", "atoms_in_the_cell": {"In": 18, "Sb": 12, "Se": 8, "Te": 64}, "structure": {"method": "A learned potential's quench, last relaxed in r²SCAN+rVV10 by our DFT code.", "cubic_cell_side_angstrom": 15.291, "positions_angstrom": {"In": [[13.41, 1.35, 13.27], [11.53, 14.59, 8.92], [0.18, 6.09, 8.8], [7.5, 5.17, 10.9], [11.37, 6.05, 8.49], [11.9, 1.09, 2.81], [0.62, 0.79, 1.21], [8.09, 12.04, 10.31], [2.09, 7.92, 6.38], [3.87, 5.72, 9.21], [9.89, 14.78, 12.06], [3.06, 8.66, 0.2], [9.57, 8.62, 11.76], [14.56, 8.01, 0.43], [0.37, 10.03, 13.01], [8.4, 2.23, 4.14], [9.65, 2.95, 14.05], [1.99, 6.58, 12.46]], "Sb": [[6.94, 7.55, 7.1], [5.36, 9.56, 3.58], [12.66, 11.29, 10.64], [6.71, 0.6, 12.74], [9.44, 5.35, 1.91], [13.31, 8.33, 5.95], [6.47, 13.19, 4.54], [4.93, 5.73, 2.95], [3.37, 12.77, 1.65], [1.58, 2.91, 11.14], [4.4, 1.2, 3.07], [0.47, 11.7, 7.98]], "Se": [[1.39, 6.53, 15.09], [15.17, 11.85, 11.31], [12.32, 13.84, 11.38], [10.95, 1.87, 12.02], [2.81, 9.06, 12.69], [3.94, 5.06, 11.81], [8.88, 14.49, 9.6], [2.15, 7.87, 9.09]], "Te": [[12.79, 12.21, 7.81], [2.74, 0.25, 10.77], [1.8, 2.99, 15.1], [7.07, 11.88, 7.14], [14.76, 1.05, 10.74], [9.46, 14.22, 5.96], [4.37, 1.21, 14.24], [5.83, 14.19, 1.75], [13.36, 8.23, 8.87], [11.65, 11.18, 1.49], [7.73, 1.06, 6.71], [5.06, 6.26, 0.08], [11.77, 15.14, 0.16], [6.49, 3.53, 8.82], [4.74, 10.7, 7.99], [0.84, 10.28, 5.52], [13.44, 8.09, 13.05], [4.5, 6.29, 6.26], [8.09, 4.96, 7.02], [7.44, 7.0, 3.58], [11.35, 4.93, 14.91], [10.25, 5.93, 11.14], [6.02, 13.0, 13.53], [3.93, 11.89, 4.6], [10.77, 7.89, 2.19], [0.58, 10.54, 0.53], [14.33, 2.67, 2.64], [7.51, 7.62, 0.28], [3.21, 13.97, 14.11], [15.15, 6.08, 5.91], [14.91, 5.36, 11.5], [13.31, 6.97, 2.68], [8.81, 11.03, 1.21], [5.07, 0.53, 5.84], [5.36, 11.62, 10.92], [2.49, 3.32, 4.56], [14.68, 14.43, 14.67], [2.88, 8.0, 3.14], [11.4, 10.02, 13.49], [14.22, 13.04, 3.74], [9.26, 14.95, 3.17], [12.99, 15.13, 5.26], [8.22, 10.88, 3.92], [9.67, 9.98, 9.34], [1.98, 4.7, 2.19], [7.06, 3.7, 13.29], [8.93, 0.72, 0.31], [6.15, 7.48, 9.82], [12.85, 3.64, 8.88], [1.82, 14.68, 3.28], [7.1, 8.79, 13.05], [8.91, 12.4, 13.13], [5.31, 10.42, 0.88], [10.79, 3.62, 3.93], [15.17, 1.79, 5.22], [11.88, 11.53, 4.21], [5.45, 0.69, 10.22], [11.31, 1.79, 7.5], [14.03, 3.68, 14.85], [6.52, 3.08, 2.29], [1.45, 14.09, 7.01], [1.94, 3.67, 8.42], [10.73, 7.05, 6.0], [3.35, 13.15, 8.88]]}}, "density": {"method": "The volume that VASP's r²SCAN+rVV10 gave after the learned potential's quench.", "known_error": "It was about 4% under the measured density in 32 chalcogenide glasses and films.", "g_per_cm3": 5.73}, "thermal_conductivity": {"method": "Calculated by the harmonic theory of Allen and Feldman, in r²SCAN+rVV10 without spin, by our plane-wave PAW DFT code. That relaxed the cell's atoms again at its volume, to 0.003 eV/Å, and found its force constants by perturbation theory, at 300 eV and Γ. They were interpolated to 4×4×4 wavevectors, with the long-ranged forces of the Born charges. A mode's diffusivity sums its couplings to the others by the heat flux, and we gave that sum's delta function a Gaussian's standard deviation of 0.28 meV, which is four spacings of the lower half of the modes. The modes have Bose–Einstein statistics, and the structure is frozen at every temperature. Anharmonicity, the long free paths of sound waves, any electrons' heat and a film's interfaces are left out.", "known_error": "It usually reads low, and it failed its check on changes. For about 35 chalcogenide glasses and films at room temperature, it gave a median of about 0.75 of the measured value, and 0.6 to 1.15 for eight in ten. Most bulk selenides read about 0.7, as did Ge₂Sb₂Te₅, the best-measured film, while one laboratory's films and two Te-rich glasses mostly read high. It followed the changes among bulk Ge–Ga–Se glasses, but among like tellurides it did worse than assuming none. Other temperatures are unchecked, and many such glasses soften or crystallise below 600 K.", "at_300_k_w_per_m_k": 0.149, "along_x_y_and_z_at_300_k_w_per_m_k": [0.175, 0.137, 0.134], "by_temperature_w_per_m_k": {"100 K": 0.138, "150 K": 0.144, "200 K": 0.147, "250 K": 0.148, "300 K": 0.149, "400 K": 0.149, "500 K": 0.15, "600 K": 0.15}}, "dielectric_response": {"method": "Perturbation theory in r²SCAN+rVV10 by our DFT code, on one shifted k-point, with the ions' part from the harmonic modes at Γ. One soft mode can dominate that part in a cell.", "known_error": "These weren't checked against measurements, and defect levels in a quenched cell's gap can inflate them. In 99 chalcogenide cells the electronic constant was a median 6% above that of a method in VASP, and the static one 9%. In this cell, the program warned that the k-points may be too few for this response.", "electronic_dielectric_constant": 17.5, "static_dielectric_constant": 41.9, "mean_born_charges_e": {"In": 3.21, "Sb": 3.89, "Se": -2.59, "Te": -1.31}}, "run_times": ["r²SCAN+rVV10 relaxation, perturbation theory with a field and Allen–Feldman sums in our DFT code (102 atoms): 3,813 s on 16 vCPUs (AMD EPYC)."]}